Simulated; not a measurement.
{"formula": "TlCo2Se2", "space_group": "I4/mmm", "property": "magnetic ground state among collinear orders", "method": {"name": "r²SCAN", "program": "dft", "known_error": "On insulators without a U in our tests, it told rightly whether a magnet has a net moment or is an antiferromagnet in 124 of 135, missed measured ordered moments by 0.4 μB on average, and gave an order to 9 of 22 that really have none. Its competing phases and elements may have used one too. Put on one zero, their energies agreed within 0.13 meV per atom in nine of ten, but about one magnetic run in fifty ended in another state."}, "notes": ["The moments are spins alone, and a site's is that within a sphere whose radius is about 0.4 of its atom's shortest bond.", "The values with spin–orbit coupling rest on a further run, with no atom moved and the spins started along c. All the others leave it out.", "r²SCAN's large moments can open a gap in a chalcogenide or pnictide of Fe, Co or Ni that is really a metal, as FeSe is, though a real gap may also be over twice as wide.", "r²SCAN puts the magnetic metals Cr, Fe and Co too low in energy beside many of their compounds, so this crystal's energy above the hull may be too high."], "caution": "Some of these results are doubtful; see the notes after them.", "values": {"magnetic_order": "antiferromagnetic", "kind_of_order_is_decided_in_this_method": true, "net_moment_μB_per_formula_unit": 0.0, "site_moments_μB": {"Co": [2.01, -2.01], "Se": [0.11, -0.11, 0.0]}, "with_spin_orbit": {"sizes_of_spin_moments_μB": {"Co": 2.01}}, "without_it_on_the_same_k_points": {"sizes_of_spin_moments_μB": {"Co": 2.01}}, "list_of_orders": [{"order": "spins opposed in none of the Co–Co pairs at 2.67 Å and all at 7.35 Å", "energy_meV_per_magnetic_atom": -8.7}, {"order": "spins opposed in none of the Co–Co pairs at 2.67 Å and half at 7.35 Å", "energy_meV_per_magnetic_atom": -3.2}, {"order": "parallel spins", "energy_meV_per_magnetic_atom": 0}, {"order": "the ground state's order (spins opposed in 1/4 of the Co–Co pairs at 2.67 Å and none at 7.35 Å)", "energy_meV_per_magnetic_atom": 22}, {"order": "spins opposed in all of the Co–Co pairs at 2.67 Å and all at 7.35 Å", "energy_meV_per_magnetic_atom": 216}]}, "structure": {"cell": {"a": 3.776, "c": 14.705}, "sites": [["Tl", "2a", 0, 0, 0], ["Co", "4d", 0, 0.5, 0.25], ["Se", "4e", 0, 0, 0.3539]], "relaxed_in": "r²SCAN", "starting_structure": "a measured one from the Crystallography Open Database"}, "measured": ["The measured magnetic order is antiferromagnetic, in an incommensurate helix (quoted by Liu et al., arXiv:1811.00243, 2018).", "A real order can be non-collinear, or repeat over a longer distance than any of the few arrangements that are calculated."], "ground_state": {"method": "r²SCAN", "program": "dft", "energy_above_hull_meV_per_atom": 46}, "notes_on_the_results": {"notes": ["By their coarse meshes of k-points, the list's energies can be several meV off.", "Its volume ends 6% larger and its cell's c ends 9% longer than in the measured structure from which it began, which is beyond the usual error.", "Spins are opposed in 1/4 of the Co–Co pairs at 2.67 Å and in half at 3.78 Å. The spins form (110) layers 2.7 Å apart, two up and two down.", "This is the lowest state found from 15 collinear starts. The list's distances and energies, per Co, are from rougher runs with fewer k-points, on the structure relaxed from parallel spins. With the two compared states relaxed and with the full k-points, this state lies 11.7 meV per Co below parallel spins. The order that is lowest in the list ends 2.2 meV per Co above this one. The list leaves out further states, from +73 up.", "In its magnetic order, a distortion shifts atoms by up to 0.08 Å, which is averaged out in the structure that is given."]}}